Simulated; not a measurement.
{"formula": "SbOBr", "space_group": "C2/m", "property": "relaxed structure and formation energy", "method": {"name": "r²SCAN+rVV10", "program": "our DFT code", "known_error": "On crystals of molecules or chains in our tests, it missed measured formation enthalpies by 0.07 eV per atom and volumes by 3% on average. Its competing phases and elements may have used any of our builds. Put on one zero, their energies agreed within 0.13 meV per atom in nine of ten, but about one magnetic run in fifty ended in another state."}, "notes": ["The values with spin–orbit coupling rest on a further run, with no atom moved. All the others leave it out. In our tests on six compounds, our DFT code and VASP differed by 0.01 eV per atom on average in the coupling's effect on the formation energy.", "The hull is built from a list of measured and predicted phases of these elements, in the same method. Most of those were relaxed by a learned potential and then loosely by DFT, which in a few left the potential's cell as it was.", "The formation energy is relative to rhombohedral Sb, O₂ molecules and solid Br₂.", "The gap in r²SCAN+rVV10 is typically 20 to 30% too narrow, by our tests."], "values": {"formation_energy_eV_per_atom": -1.126, "energy_above_hull_meV_per_atom": 7, "cohesive_energy_eV_per_atom": 3.5, "band_gap_eV": 2.48, "gap_is_direct": true, "least_direct_gap_eV": 2.48, "density_g_per_cm3": 5.1, "volume_Å3_per_atom": 23.61, "magnetic_order": "none", "formation_energy_with_spin_orbit_eV_per_atom": -1.114, "band_gap_with_spin_orbit_eV": 2.45, "least_direct_gap_with_spin_orbit_eV": 2.45, "dimensions_of_bonding": 1, "is_polar": false, "nearest_neighbours_Å": {"Sb–O": 2.0, "Sb–Br": 2.61}, "neighbours": {"Sb": "3 O (1 at 2.00 and 2 at 2.17 Å) and 1 Br at 2.61 Å [SbO₃Br, all to one side, with angles of 73, 86, 98 and 143°]", "O": "3 Sb (1 at 2.00 and 2 at 2.17 Å)", "Br": "1 Sb at 2.61 Å"}, "shortest_distances_of_other_pairs_Å": {"Sb–Sb": 3.37}, "lowest_mixture_of_other_formulas": [{"formula": "Sb4O5Br2", "space_group": "P2_1/c", "share_of_atoms": 0.733, "formation_energy_eV_per_atom": -1.299, "structure_is_from": "the Materials Project"}, {"formula": "SbBr3", "space_group": "Pnma", "share_of_atoms": 0.267, "formation_energy_eV_per_atom": -0.663, "structure_is_from": "the Materials Project"}], "energy_above_that_mixture_meV_per_atom": 3}, "structure": {"cell": {"a": 11.114, "b": 4.126, "c": 6.519, "beta": 108.6}, "sites": [["Sb", "4i", 0.1892, 0, 0.288], ["O", "4i", 0.2661, 0, 0.6112], ["Br", "4i", 0.3991, 0, 0.1905]], "relaxed_in": "r²SCAN+rVV10", "before_relaxation": {"source": "a calculated one from the Alexandria database", "space_group": "P-1", "cell": {"a": 4.215, "b": 6.206, "c": 6.73, "alpha": 103.01, "beta": 90.07, "gamma": 106.81}, "sites": [["Sb", "2i", 0.2072, 0.4003, 0.2998], ["O", "2i", 0.266, 0.537, 0.6058], ["Br", "2i", 0.3713, 0.7858, 0.1771]]}}, "notes_on_the_results": {"notes": ["DFT reaches this structure both by itself and after a learned potential has taken the relaxation's first steps. No distortion of lower symmetry was looked for, except any that an order of spins or orbitals brings, so the crystal may be unstable against one.", "The crystal's relaxation began in space group P-1 with 6 atoms in the primitive cell, and ended within 0.03 Å of the higher symmetry of space group C2/m.", "Through its 3 O and 1 Br, Sb shares edges with 2 Sb, and corners with 2 Sb (Sb–O–Sb 143°).", "The strongest bonds, judged by their lengths, form chains, and the shortest contact between those is O–Br at 3.53 Å.", "The crystal lies 7 meV per atom above another structure of this formula, one from the Materials Project in space group P2_1/c, whose strongest bonds, judged by their lengths, form a three-dimensional network. That structure has a formation energy of −1.133 eV per atom and 24.0 Å³ per atom, and is listed with 36 atoms in its primitive cell. On its own mesh of k-points, that structure's gap is 3.0 eV in r²SCAN+rVV10.", "No moments survive from a start with parallel spins.", "The band gap is direct, at the zone-boundary point k = (1, 0, −0.5). Here k is in the reciprocal axes of the conventional cell."]}, "run_times": {"relaxation_and_ground_state": ["The learned potential PET-MAD, first guess at the structure, which DFT may not use (6 atoms): 15 s on 4 vCPUs (AMD EPYC).", "Our DFT code, r²SCAN+rVV10 single point, 3 runs (6 atoms): from 5 s (45 k-points) to 15 s (72 k-points, spin-polarised) on 4 vCPUs, summing to 26 s.", "Our DFT code, r²SCAN+rVV10 relaxation, 3 runs (6 atoms): from 5 s (72 k-points, 8 steps) to 19 s (315 k-points, 6 steps) on 16 vCPUs, summing to 30 s.", "Our DFT code, r²SCAN+rVV10 relaxation, 2 runs (6 atoms): 6 s (45 k-points, 7 steps) and 15 s (60 k-points, 4 steps) on 4 vCPUs.", "Our DFT code, r²SCAN+rVV10 single point with band energies, 2 runs (6 atoms, 72 k-points): 6 s (bands at 21 k-points) and 17 s (bands at 139 k-points) on 4 vCPUs (Intel Xeon).", "Our DFT code, r²SCAN+rVV10+SOC single point with band energies (6 atoms, 45 k-points, bands at 11 k-points): 10 s on 4 vCPUs (Intel Xeon).", "Together these used 14 vCPU-minutes."]}}